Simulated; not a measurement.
{"formula": "LaInS3", "space_group": "Pnma", "property": "Bader charges", "method": {"name": "r²SCAN, with Bader's analysis of the density", "program": "our DFT code", "known_error": "In our tests on over 100 crystals, our DFT code's and VASP's mean charges of an element differed by 0.01 e in the median, and by about 0.3 e at most, in perchlorates, where our DFT code's match a calculation with all the electrons."}, "notes": ["Sites are numbered by element in the order of the structure's list, and are given only where an element's atoms differ by 0.05 e or more.", "A Bader charge is not an oxidation state: in a salt it's usually smaller, and in an alloy it also counts how the atoms share the space.", "Our own script averages the atoms' charges, and gives any maximum of the density on a bond between two like atoms of a non-metal or metalloid to those atoms.", "The remaining notes are on the crystal's structure and ground state.", "The gap in r²SCAN is typically 20 to 30% too narrow, by our tests."], "structure": {"cell": {"a": 8.061, "b": 4.034, "c": 13.656}, "sites": [["La", "4c", 0.0942, 0.25, 0.1692], ["In", "4c", 0.3387, 0.25, 0.9414], ["S", "4c", 0.1824, 0.25, 0.783], ["S", "4c", 0.3491, 0.25, 0.5118], ["S", "4c", 0.4756, 0.25, 0.1151]], "relaxed_in": "r²SCAN", "starting_structure": "a calculated one from the Open Quantum Materials Database"}, "values": {"mean_charges_e": {"La": 1.95, "In": 1.43, "S": -1.13}, "charges_of_unlike_sites_e": {"S1": -1.18, "S2": -1.13, "S3": -1.07}, "mean_basin_volumes_Å3": {"La": 20.7, "In": 14.8, "S": 25.2}}, "ground_state": {"method": "r²SCAN", "program": "our DFT code", "energy_above_hull_meV_per_atom": 20, "magnetic_order": "none"}, "run_times": {"this_property": ["Our DFT code, r²SCAN single point with Bader charges (20 atoms, 84 k-points): 36 s on 4 vCPUs (AMD EPYC)."]}}